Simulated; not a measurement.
{"formula": "Ge", "space_group": "Fd-3m", "property": "point defect", "of": {"defect": "P on Ge's site"}, "method": {"name": "HSE06 supercell at one k-point, with the atoms relaxed from where r²SCAN left them after a search in PBEsol, and corrected for its size", "program": "VASP 6.6.1, with our DFT code for the band gap and the permittivities, and pydefect 0.10.1 for the correction", "known_error": "Twenty donors' levels were 0.13 eV from measured ones on average, but the eight deeper than 0.1 eV were 0.3 off and the worst 1.2; those tests had no relaxation in the hybrid. This method failed a later check on impurities in Ge, which was that check's only host with a gap under 1 eV. It missed 9 of 19 measured levels, and we allowed at most a fifth. With each missed one put at a band edge, it was off by 31% of the gap on average, and a guess of mid-gap by 24%. That leaves out 11 more, which it hadn't settled or hadn't been run for."}, "notes": ["Charges from +1 to −1 were calculated, in a supercell of 54 atoms whose images lie 12.0 Å apart. There, at one mean-value k-point, away from Γ, VASP relaxed nine defect structures with PBEsol, and then, with r²SCAN, the best at each charge that the defect held. A relaxation stops, often at its first step in the second functional, once it is predicted to gain under 4 meV more in the first or 8 meV in the second, and that gain is counted. One that runs out of steps may have up to 50 meV left. The size correction (after Kumagai and Oba) uses a static permittivity of 17.5. Across a direct gap of only 0.37 eV that permittivity may be too large, and so the correction too small.", "A shallow level's depth isn't the hybrid's own, since the model takes its mass and permittivity from the study in r²SCAN."], "caution": "Some of these results are doubtful; see the notes after them.", "values": {"host_band_gap_eV": 0.77, "stable_charges": [1, 0], "further_charges_may_be_stable": true, "transition_levels": [{"charges": "+1/0", "above_valence_band_eV": 0.77, "below_conduction_band_eV": 0.0, "kind": "shallow donor"}]}, "measured": ["Measured on Ge (Fd-3m): defect level below the conduction band 12 meV, or 0.012 eV (for P, donor ground state).", "Measured on Ge (diamond, Fd-3m): defect level below the conduction band 0.012 eV (for P, donor).", "Measured on Ge (Fd-3m): defect level below the conduction band 12 meV (for P, donor ground state)."], "structure": {"origin_choice": 2, "cell": {"a": 5.673}, "sites": [["Ge", "8a", 0.125, 0.125, 0.125]], "relaxed_in": "r²SCAN", "starting_structure": "a measured one from the Crystallography Open Database"}, "ground_state": {"method": "r²SCAN", "program": "our DFT code", "energy_above_hull_meV_per_atom": 0, "magnetic_order": "none"}, "notes_on_the_results": {"notes": ["VASP then relaxed the perfect cell and three of the defect's structures in HSE06, on the same lattice. The perfect cell's atoms hardly moved. The valence-band top is the perfect cell's highest level, moved by r²SCAN's step from its k-point to the true top, and the gap of 0.8 eV is HSE06's by our DFT code.", "With r²SCAN, VASP also ran the states that are stable or nearly so in a larger supercell, of 128 atoms whose images lie 16.0 Å apart, but at a charge of 0, a carrier that was held in the first cell didn't stay localised there. So they all keep the first cell's energies, of which that state's is less sure than usual.", "As the Fermi level rises through the gap, the defect's charge goes from +1 to 0. (+1/0) is shallow: no deeper state of its electron was found, and a hydrogen-like model with a calculated band mass of 0.048 free-electron masses binds it by under 0.01 eV. No negative state was found to be stable in the gap (though the crossing (+1/−1) lies only 0.43 eV inside the conduction band).", "Counting from the valence-band top, the study from r²SCAN's energies, in the same gap, has (+1/0) at 0.74 eV.", "At a charge of +1, it has 4 Ge at 2.44 Å, where Ge had 4 Ge at 2.46 Å.", "The defect's own relaxation in HSE06 gained 0.00 eV at +1, 0.00 eV at 0 and 0.01 eV at −1.", "A DX centre isn't ruled out, since the search has missed that deep state of charge −1 in other such donors. With so narrow a gap in r²SCAN the bands are far from parabolic, so the band mass is rough, and so is a shallow level's depth. Only the nearest neighbours are listed, so longer bonds may be left out.", "The remaining notes are on the crystal's structure and ground state.", "In r²SCAN, a gap as narrow as this crystal's is often half the real one, or less."]}, "run_times": {"this_property": ["Our DFT code, r²SCAN single point (2 atoms, 6×6×6 k-mesh): 4 s on 4 vCPUs (Intel Xeon).", "Our DFT code, HSE06 single point with band energies (2 atoms, 7×7×7 k-mesh, bands at 3 k-points): 10 s on 16 vCPUs (AMD EPYC).", "Our DFT code, r²SCAN single point with band energies (2 atoms, 7×7×7 k-mesh, bands at 4 k-points): 5 s on 4 vCPUs (Intel Xeon).", "Our DFT code, r²SCAN DFPT Γ-point phonons, permittivity and Born charges with their ground state (2 atoms, 9×9×9 k-mesh, 9×9×9 k-mesh for the density and further k-points of its own for the field's response): 20 s on 4 vCPUs (Intel Xeon).", "pydefect, finite-size charge corrections, 11 runs: 2 s each on 4 vCPUs (AMD EPYC), summing to 22 s.", "Its runs, timed or not, include those on the perfect crystal, and the semilocal search for the defect's structures."]}}